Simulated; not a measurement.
{"formula": "YSc4Mg2", "space_group": "Cmmm", "property": "magnetic ground state among collinear orders", "method": {"name": "r²SCAN", "program": "dft", "known_error": "On metals with no moment on V to Ni or in an f shell in our tests, it told rightly whether a magnet has a net moment or is an antiferromagnet in 4 of 7, gave moments to 7 of 18 that have no magnetic order, and made weak magnets' moments several times too large. Its competing phases and elements may have used any of our builds. Put on one zero, their energies agreed within 0.13 meV per atom in nine of ten, but about one magnetic run in fifty ended in another state."}, "notes": ["The moments are spins alone, and a site's is that within a sphere whose radius is about 0.4 of its atom's shortest bond.", "A label such as Sc1 counts that element's sites, in the structure's order.", "r²SCAN can give a metal moments that are too large, or that the real one lacks, and can choose the wrong order."], "caution": "Some of these results are doubtful; see the notes after them.", "structure": {"cell": {"a": 4.94, "b": 22.299, "c": 3.268}, "sites": [["Y", "2a", 0, 0, 0], ["Sc", "4i", 0, 0.1507, 0], ["Sc", "4j", 0, 0.4249, 0.5], ["Mg", "4j", 0, 0.2861, 0.5]], "relaxed_in": "r²SCAN", "starting_structure": "a calculated one from the Alexandria database"}, "values": {"magnetic_order": "antiferromagnetic", "kind_of_order_is_decided_in_this_method": true, "net_moment_μB_per_formula_unit": 0.0, "site_moments_μB": {"Sc1": [0.41, -0.41], "Sc2": [0.47, -0.47]}, "list_of_orders": [{"order": "the ground state's order (spins opposed in none of the Sc2–Sc2 pairs at 3.30 Å, all at 3.43 Å and all of the Sc1–Sc1 pairs at 5.04 Å)", "energy_meV_per_magnetic_atom": -10.3}, {"order": "parallel spins (0.3 μB on Y)", "energy_meV_per_magnetic_atom": 0}, {"order": "spins opposed in all of the Y–Y pairs at 4.90 Å and half of the Sc1–Sc1 pairs at 5.04 Å (0.3 μB on Y and 0.3 μB on only half of the Sc)", "energy_meV_per_magnetic_atom": 3.8}]}, "ground_state": {"method": "r²SCAN", "program": "dft", "energy_above_hull_meV_per_atom": 102}, "notes_on_the_results": {"notes": ["By their coarse meshes of k-points, the list's energies can be several meV off.", "Spins are parallel out to 3.27 Å, and opposed in all of the Sc2–Sc2 pairs at 3.35 Å and in none of the Sc1–Sc2 pairs at 3.41 Å. The spins form (010) layers 1.7 to 4.4 Å apart, two up and two down.", "This is the lowest state found from 31 collinear starts. The list's distances and energies, per Sc, are from rougher runs with fewer k-points, on the structure relaxed from parallel spins. With the two compared states relaxed and with the full k-points, this state lies 14.9 meV per Sc below parallel spins. The list leaves out further states, from +4.3 up."]}}